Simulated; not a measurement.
{"formula": "Cs2YbP2O7", "space_group": "Cm", "property": "a calculation that gave no result", "of": {"calculation": "an absorption spectrum with spin–orbit coupling", "settings": {"gap": "HSE06", "wavelength": 589, "thickness": 500}}, "method": {"name": "an absorption spectrum with spin–orbit coupling, for the crystal as relaxed in r²SCAN", "program": "dft"}, "notes": ["The remaining notes are on the crystal's structure and ground state.", "r²SCAN binds trivalent Yb too weakly, by about 0.6 eV for each Yb atom beyond its usual error, and divalent YbCl₂ by 0.4, in our tests against measurement. It also puts Yb's filled 4f levels too high, which narrows the gap of a compound of divalent Yb or closes it.", "The ground state's two gaps alone don't show whether spin–orbit coupling has inverted the bands.", "With spin–orbit coupling a gap in r²SCAN is usually too narrow, unless the bands are inverted, so it needn't be nearer the real one than the gap without."], "caution": "The crystal's structure or ground state is in some doubt; see the notes after the results.", "structure": {"cell": {"a": 10.35, "b": 5.976, "c": 7.416, "beta": 118.63}, "sites": [["Cs", "2a", 0, 0, 0], ["Cs", "2a", 0.4298, 0, 0.3237], ["Yb", "2a", 0.2114, 0, 0.6586], ["P", "2a", 0.6358, 0, 0.9126], ["P", "2a", 0.7861, 0, 0.3979], ["O", "2a", 0.4694, 0, 0.806], ["O", "2a", 0.6751, 0, 0.152], ["O", "2a", 0.944, 0, 0.4339], ["O", "4b", 0.2024, 0.2863, 0.8795], ["O", "4b", 0.2426, 0.2875, 0.4674]], "relaxed_in": "r²SCAN", "starting_structure": "a guess, made by putting other elements into another crystal's structure, and relaxing or resizing it with learned potentials"}, "ground_state": {"method": "r²SCAN", "program": "dft", "energy_above_hull_meV_per_atom": 28, "magnetic_order": "none"}, "notes_on_the_results": {"notes": ["With spin–orbit coupling r²SCAN's bands have no gap, against 0.19 eV without it, and a metal's spectrum with the coupling hasn't been set up here.", "The remaining notes are on the crystal's structure and ground state.", "Another structure of this formula, one built by analogy with a form of Cs₂SrP₂O₇, in space group C2/c, lies 12 meV per atom below the crystal.", "In r²SCAN, a gap as narrow as this crystal's is often half the real one, or less."]}, "run_times": {"this_calculation": ["r²SCAN single point (12 atoms, 48 k-points): 24 s on 4 vCPUs (Intel Xeon).", "r²SCAN+SOC single point with band energies (12 atoms, 72 k-points, with a search for the band edges over many further k-points): 28 s on 16 vCPUs (Intel Xeon).", "Together these used 9.1 vCPU-minutes."]}}